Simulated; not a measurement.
{"formula": "Fe7Al3H2", "space_group": "Cmmm", "property": "orbital make-up of the electronic states", "method": {"name": "r²SCAN, with Löwdin's projections of the states", "program": "our DFT code", "known_error": "In our tests on 61 crystals, our DFT code and VASP agreed within 0.05 eV on a centre and 1 point on a share nine times in ten, but another choice of orbitals often changes a share by 10 to 60% of itself, and typically moves a centre by 0.1 eV, or by 0.3 for an early metal's d and 0.7 for a metal's p."}, "notes": ["Our DFT code projects the states on free atoms' orbitals, made orthogonal by Löwdin's method, and our own script averages over energy, so counts and shares are approximate.", "A shell's centre is the mean energy of the middle 80% of its filled states, over all its element's atoms, and its marks are the means around their 10% and 90% points. Its count includes its share of the bonds, so a formally empty shell has one too.", "Energies are from the Fermi level, and states are counted down to −12 eV, or −17 for Al 3p. A shell may have gaps between its marks, so its centre is a mean and needn't be a level. Weight in a distant band can pull a mark far out, and the centre too.", "Densities of states are of both spins, and are converged to about 5%, except beside narrow peaks and in dips. Those at the Fermi level are averaged over about 0.1 eV, so beside a steep edge they take in its tail.", "The rest of the states lies in shells that aren't named, such as most elements' outer s, or in no orbital, as between the atoms. Most metals' empty p shells aren't projected on, so their neighbours' counts and shares take in part of that weight.", "The remaining notes are on the crystal's structure and ground state.", "r²SCAN can give a metal moments that are too large, or that the real one lacks, and can choose the wrong order."], "values": {"filled_shells": {"Fe 3d": {"electrons_per_atom": 6.8, "centre_eV": -3.03, "lower_mark_eV": -5.1, "upper_mark_eV": -1.1}, "Al 3p": {"electrons_per_atom": 2.7, "centre_eV": -4.0, "lower_mark_eV": -7.7, "upper_mark_eV": -1.0}, "H 1s": {"electrons_per_atom": 1.2, "centre_eV": -8.6, "lower_mark_eV": -10.5, "upper_mark_eV": -4.5}}, "states_at_the_fermi_level_per_eV_per_atom": 0.46, "mean_states_per_eV_per_atom_in_ranges_from_the_fermi_level": {"−1.5 to 0 eV": 0.5, "−0.3 to 0 eV": 0.37, "0 to 0.3 eV": 0.54, "0 to 1.5 eV": 0.83}, "shares_at_the_fermi_level_percent": {"Fe 3d": 74, "Al 3p": 15, "H 1s": 1, "the rest": 10}, "states_at_the_fermi_level_per_eV_per_atom_of_its_element": {"Fe 3d": 0.59, "Al 3p": 0.28, "H 1s": 0.026}}, "structure": {"cell": {"a": 3.68, "b": 18.623, "c": 3.717}, "sites": [["Fe", "2a", 0, 0, 0], ["Fe", "4i", 0, 0.2023, 0], ["Fe", "4i", 0, 0.4006, 0], ["Fe", "4j", 0, 0.0991, 0.5], ["Al", "2c", 0.5, 0, 0.5], ["Al", "4j", 0, 0.3026, 0.5], ["H", "4i", 0, 0.1004, 0]], "relaxed_in": "r²SCAN", "starting_structure": "a calculated one, made by putting other elements into a structure from the Materials Project or the Crystallography Open Database and relaxing it with the learned potential PET-OMat"}, "ground_state": {"method": "r²SCAN", "program": "our DFT code", "energy_above_hull_meV_per_atom": 43, "magnetic_order": "ferromagnetic"}, "notes_on_the_results": {"notes": ["Within 1.5 eV of the Fermi level the density of states, per eV and atom and averaged over about 0.1 eV, is highest (1.09) at +0.95 eV. Within 1.5 eV of the Fermi level it is lowest (0.34) at −0.25 eV."]}, "run_times": {"this_property": ["Our DFT code, r²SCAN single point with density of states (12 atoms, 10×10×10 k-mesh, 18×18×18 k-mesh for the density of states, spin-polarised): 2.7 min on 16 vCPUs (Intel Xeon)."]}}